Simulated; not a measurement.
{"material": "amorphous In₇₁Ga₁₆Si₁₃ oxide", "family": "amorphous oxide semiconductors", "design": {"base": "In", "second": "Ga", "second_percent": 16, "third": "Si", "third_percent": 13, "fourth": null, "fourth_percent": 0}, "nominal_atomic_percent": {"Ga": 6.24, "In": 27.68, "O": 61.01, "Si": 5.07}, "method": "One cell of this glass, which learned potentials quenched from the melt and DFT then relaxed. One cell's values scatter about the glass's. Springs kept the hot anions from pairing. So fast a quench leaves more disorder than a real glass has, and the composition may really crystallise or unmix. VASP then calculated the cells in r²SCAN+rVV10 at one k-point, without spin. A cell counts as relaxed if no force is over 0.15 eV/Å. A learned potential proposes how the ions follow a strain or a field, and directions in which it slides are pinned. That can leave one cell's modulus a fifth too high. The moduli are Voigt's averages, an upper bound. Neighbours are counted within 1.32 times the cation's usual distance to its three nearest anions, and their means are over the cations. The mean bond length averages each kind of bond's median. The formation energy is from the elements' crystals and molecules, whose runs had their own cutoff and k-meshes, with no correction. The electrons' responses are plain r²SCAN's. ε∞ is from our DFT code, by perturbation theory on a 3×3×3 mesh, with the cells as VASP had relaxed them. The ions' part of κ is VASP's, with Born charges from a finite field at one k-point. The spectrum is VASP's, of independent electrons on a 3×3×3 mesh, with the empty bands raised by HSE06's shift. Tauc's line is fitted where α is 30,000 to 200,000 per cm, and no gap is given where it ends well below the cells' lowest transitions. The index is at 633 nm, from our DFT code's ε∞, with that spectrum's dispersion.", "check_against_measurements": {"summary": "Against measurements on dense films and bulk glasses of oxides and oxynitrides, this method's mean error, and its root-mean-square error in a change, were: density 1% low and 5% (45 cases); Young's modulus 18% low and 21% (29 cases); index 1% high and 3% (34 cases); dielectric constant κ 3% low and 37% (76 cases); Tauc gap 13% low and 23% (31 cases, and 1 with no value). Over amorphous materials of all sorts, they were 1% high and 2% for 50 bond lengths, and 1% high and 13% for 53 coordination numbers. No formation energy or thermal conductivity was compared. Those cases had ε∞ from VASP's finite field at one k-point, so the index and κ with our DFT code's ε∞ haven't been compared with measurements.", "properties": {"density": {"bar": "met", "least_change_taken_as_resolved": "12%"}, "Young's modulus": {"bar": "missed, with an error in a change of 21% (23% among films), against a bar of 11% and 64% for predicting no change", "least_change_taken_as_resolved": "26%"}, "refractive index": {"bar": "missed, with an error in a change of 4.1% among films, against a bar of 3.5% and 19% for predicting no change", "least_change_taken_as_resolved": "7%"}, "dielectric constant κ": {"bar": "missed, with an error in a change of 37% (45% among films), against a bar of 15% and 90% for predicting no change", "least_change_taken_as_resolved": "57%"}, "mean bond length": {"bar": "missed, with an error in a change of 2.7% among films, against a bar of 2% and 22% for predicting no change", "least_change_taken_as_resolved": "4%"}, "mean coordination number": {"bar": "missed, with an error in a change of 13% (15% among films), against a bar of 10% and 69% for predicting no change", "least_change_taken_as_resolved": "17%"}}}, "atoms_in_the_cell": {"Ga": 6, "In": 28, "O": 61, "Si": 5}, "density_g_per_cm3": 6.137, "youngs_modulus_gpa": 99.772, "mean_coordination": 5.333, "mean_bond_length_angstrom": 2.079, "formation_energy_ev_per_atom": -1.997, "static_dielectric_constant": 14.131, "refractive_index": 2.052, "bulk_modulus_gpa": 111.207, "shear_modulus_gpa": 36.94, "electronic_dielectric_constant": 4.022, "hse06_gap_between_levels_at_gamma_ev": 2.595, "failures": [], "structure_from_the_learned_potential": {"cubic_cell_side_angstrom": 10.9, "positions_angstrom": {"Ga": [[0.399, 6.489, 5.369], [6.406, 10.195, 10.686], [10.626, 1.549, 6.701], [8.026, 9.478, 1.998], [1.647, 8.832, 2.867], [4.695, 1.767, 9.571]], "In": [[7.947, 1.702, 4.302], [2.252, 5.916, 2.709], [4.904, 1.47, 2.403], [8.182, 2.915, 8.29], [2.418, 10.614, 0.099], [4.55, 8.197, 2.418], [7.407, 2.043, 0.712], [8.11, 4.685, 5.757], [6.94, 4.825, 2.336], [10.465, 4.17, 0.566], [10.11, 9.688, 4.9], [0.196, 3.68, 4.176], [10.609, 0.894, 2.354], [9.928, 6.834, 2.349], [9.89, 0.601, 10.144], [0.288, 8.982, 7.847], [5.176, 10.169, 5.381], [2.765, 4.071, 6.297], [10.663, 5.443, 8.393], [2.022, 7.217, 10.631], [4.413, 4.706, 0.233], [1.802, 2.609, 9.143], [7.862, 5.322, 9.974], [2.262, 0.583, 5.009], [5.513, 7.568, 10.32], [7.879, 10.63, 7.206], [3.62, 9.687, 8.231], [7.582, 7.515, 7.308]], "O": [[6.986, 3.377, 9.956], [5.879, 8.748, 4.085], [4.759, 9.459, 9.981], [8.261, 0.901, 8.811], [5.994, 6.671, 8.41], [5.64, 0.977, 0.039], [3.825, 7.872, 7.299], [9.506, 2.182, 0.748], [1.385, 2.32, 2.866], [9.934, 5.34, 4.872], [5.695, 3.36, 1.527], [0.612, 10.459, 6.4], [7.156, 6.667, 5.424], [6.215, 5.854, 0.289], [0.73, 5.681, 10.284], [3.787, 3.339, 9.713], [6.66, 3.397, 6.836], [9.583, 4.047, 9.54], [6.225, 9.03, 1.327], [5.476, 1.379, 7.986], [1.363, 4.111, 7.81], [9.465, 3.057, 6.65], [9.945, 9.44, 9.478], [0.318, 5.024, 2.398], [9.176, 8.868, 6.782], [4.235, 5.262, 6.973], [3.057, 0.757, 9.304], [5.905, 6.456, 3.087], [3.63, 6.623, 1.121], [9.737, 2.305, 3.563], [1.885, 8.99, 9.408], [9.115, 10.413, 3.166], [0.087, 7.855, 4.149], [1.157, 2.261, 5.64], [3.223, 1.517, 1.182], [7.356, 3.77, 4.067], [9.159, 0.583, 5.77], [8.193, 7.846, 3.262], [1.737, 5.188, 4.786], [8.719, 5.295, 1.278], [4.146, 2.573, 5.911], [2.993, 9.399, 1.604], [3.478, 10.578, 6.424], [0.463, 0.054, 0.63], [6.367, 9.322, 6.938], [3.053, 4.101, 1.851], [6.89, 1.095, 2.614], [4.038, 0.292, 3.855], [2.912, 7.694, 3.675], [0.185, 1.389, 8.538], [8.498, 5.567, 7.621], [6.38, 1.067, 5.652], [0.944, 7.574, 1.633], [7.381, 8.774, 9.725], [1.25, 2.907, 0.253], [0.979, 10.41, 3.622], [8.083, 10.774, 0.487], [9.111, 8.333, 0.919], [3.768, 6.37, 9.489], [0.52, 6.989, 7.134], [9.163, 6.946, 9.579]], "Si": [[4.381, 6.51, 7.92], [6.825, 7.413, 4.044], [5.568, 2.218, 6.591], [2.216, 2.736, 1.552], [8.928, 8.405, 10.211]]}}, "structure_relaxed_by_dft": {"cubic_cell_side_angstrom": 10.872, "positions_angstrom": {"Ga": [[0.415, 6.49, 5.352], [6.393, 10.168, 10.645], [10.612, 1.537, 6.684], [7.996, 9.46, 2.002], [1.629, 8.81, 2.864], [4.686, 1.763, 9.528]], "In": [[7.932, 1.679, 4.27], [2.26, 5.899, 2.705], [4.895, 1.463, 2.394], [8.174, 2.908, 8.26], [2.426, 10.58, 0.088], [4.537, 8.197, 2.434], [7.386, 2.042, 0.695], [8.093, 4.674, 5.736], [6.916, 4.82, 2.327], [10.435, 4.166, 0.568], [10.075, 9.674, 4.898], [0.192, 3.683, 4.179], [10.591, 0.888, 2.346], [9.899, 6.808, 2.355], [9.869, 0.607, 10.131], [0.283, 8.972, 7.829], [5.151, 10.136, 5.374], [2.752, 4.041, 6.276], [10.627, 5.425, 8.363], [2.01, 7.194, 10.598], [4.413, 4.683, 0.223], [1.791, 2.61, 9.124], [7.825, 5.312, 9.935], [2.264, 0.607, 4.97], [5.463, 7.543, 10.324], [7.838, 10.611, 7.201], [3.612, 9.66, 8.193], [7.556, 7.502, 7.315]], "O": [[6.937, 3.365, 9.912], [5.889, 8.744, 4.076], [4.732, 9.438, 9.95], [8.225, 0.904, 8.811], [5.975, 6.64, 8.415], [5.623, 0.973, 0.032], [3.829, 7.843, 7.263], [9.481, 2.179, 0.767], [1.406, 2.308, 2.884], [9.9, 5.363, 4.841], [5.674, 3.345, 1.527], [0.605, 10.46, 6.388], [7.127, 6.647, 5.433], [6.206, 5.837, 0.303], [0.726, 5.653, 10.254], [3.774, 3.337, 9.669], [6.651, 3.378, 6.807], [9.549, 4.026, 9.522], [6.202, 8.997, 1.317], [5.456, 1.347, 7.939], [1.362, 4.119, 7.8], [9.475, 3.079, 6.625], [9.921, 9.427, 9.457], [0.325, 5.002, 2.399], [9.142, 8.852, 6.766], [4.236, 5.219, 6.947], [3.045, 0.758, 9.261], [5.879, 6.441, 3.094], [3.651, 6.628, 1.107], [9.74, 2.282, 3.583], [1.88, 8.962, 9.374], [9.072, 10.404, 3.179], [0.099, 7.861, 4.129], [1.186, 2.281, 5.644], [3.223, 1.511, 1.166], [7.347, 3.751, 4.043], [9.12, 0.594, 5.775], [8.183, 7.819, 3.273], [1.742, 5.185, 4.777], [8.697, 5.288, 1.276], [4.14, 2.557, 5.852], [2.984, 9.374, 1.603], [3.443, 10.547, 6.394], [0.469, 0.033, 0.631], [6.326, 9.299, 6.947], [3.054, 4.097, 1.844], [6.874, 1.065, 2.59], [4.027, 0.268, 3.825], [2.908, 7.673, 3.684], [0.179, 1.392, 8.528], [8.472, 5.549, 7.607], [6.363, 1.05, 5.614], [0.939, 7.543, 1.623], [7.358, 8.742, 9.688], [1.239, 2.893, 0.263], [0.967, 10.396, 3.617], [8.074, 10.74, 0.483], [9.083, 8.303, 0.925], [3.741, 6.338, 9.457], [0.516, 6.986, 7.12], [9.147, 6.93, 9.547]], "Si": [[4.37, 6.474, 7.894], [6.809, 7.39, 4.048], [5.558, 2.203, 6.549], [2.216, 2.725, 1.555], [8.909, 8.385, 10.186]]}}, "run_times": ["r²SCAN response to a field in our DFT code, 4 runs (100 atoms): 26 to 35 s each on one H100."]}